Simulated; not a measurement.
{"material": "amorphous SiO₂/largely crystalline HfO₂ with an oxide layer of Ba, at 10.9×10¹⁴ cations/cm²", "family": "thinner and thicker dipole layers between amorphous silica and largely crystalline hafnia", "design": {"dopant": "Ba", "codopant": null, "share": 50, "cations": 12}, "added_cations_1e14_per_cm2": {"Ba": 10.88}, "method": "Learned potentials made this structure. NEP89 quenched the two films, and PET-MAD relaxed them, and then, with every mass set to 25 u, melted the middle of the stack at 5000 K, held it at 3200 K for 4.5 ps, cooled it to 1400 K in 9 ps and then to 100 K, and relaxed it. r²SCAN at 500 eV (PAW, Γ point, dipole correction) then relaxed it for up to 12 steps, towards 0.12 eV/Å. Atoms tagged 0 stayed where the potentials put them, and those tagged 2 moved as one body. The undoped stacks' and crystalline oxides' values were calculated beforehand in the DFT code, with the same PAW files. A threshold shift is the vacuum step of a blank, which is the same stack with a layer of HfO₂, less this stack's. The blank's layer has as many cations as this one. What HSE06 adds to the blank is taken from a blank with eight. No cell was tested for whether bonds still join the silica to the hafnia.", "check_against_measurements": "At this dose the method failed its check. With La, Al and Y, mean shifts from the blank were 0.37 V off, where predicting no shift gives 0.29, though the three came out in the measured order. From the stack with no layer, which wasn't the check's zero, they were 0.20 V off. The measured values were interpolated or scaled from other doses, and the other elements and quantities are unchecked at this one. No measured shift was compared for Ba.", "limits": "There is no silicon channel, gate metal or fixed charge, and the layer was put at the interface by hand. The potentials have no explicit long-range electrostatics. PET-MAD's energies favour large dipoles more than r²SCAN's do, so it probably exaggerates differences between layers. The slab's free faces can set its gap. The melt's height is fixed by an assumed volume for each oxide, which the added thickness mostly repeats.", "note": "This is one small glass. Its step scatters from glass to glass by 0.6 to 1.2 V, depending on the layer, so only the mean of many is a prediction. A state's shares are as the DFT code divides it among the atoms, and another division would give other shares.", "zero_of_the_shifts": "The blank only adds HfO₂ to HfO₂, which should shift nothing, yet its vacuum step lies 0.41 ± 0.05 V from that of the stack with no layer, for an unknown cause. So the zero of these shifts is unsure by about that much, and those from the blank were mostly more negative than the measured ones.", "threshold_shift_of_all_cells_V": {"mean": -1.905, "standard_error": 0.092, "cells": 128, "mean_from_the_stack_with_no_layer": -1.495}, "r2SCAN": {"vacuum_step_hafnia_less_silica_eV": 0.615, "slab_gap_eV": 2.996, "highest_filled_state_shares": {"O": 0.88, "Si": 0.0, "Hf": 0.0, "Ba": 0.11}, "lowest_empty_state_shares": {"O": 0.7, "Si": 0.21, "Hf": 0.0, "Ba": 0.08}, "threshold_shift_V": -2.47, "largest_force_left_eV_per_angstrom": 0.118, "dopants": {"Ba": {"effective_coordination_number": 5.23, "oxygen_bond_angstrom": 2.666, "share_of_its_oxygens_on_Si": 0.64, "share_of_its_oxygens_on_Hf": 0.38}}, "Si_O_Si_bridges": 40, "oxygens_on_one_Si": 16, "O_O_bonds": 0}, "structure_from_the_learned_potentials": {"cell_angstrom": [10.5, 10.5, 32.0], "elements": "O O Si O O Si O Si Si O O O Si O O O O O O O O O O Si O O O O O Si Si O Si Si O O O O Si O O O O Si Si O Si Si Si O O Si Si O Si O O O Si O O O Si O Si O O Si O O O Si O O Hf O O O Hf O Hf O O O O O O Hf O O Hf O O O O O Hf O Hf O Hf O Hf O Hf Hf O Hf Hf Hf O Hf O O Hf O O Hf O Hf O Hf O O O O O O O O Hf Hf O Hf O O O O Hf O Hf O O O O Ba Ba O Ba O Ba O Ba O O Ba Ba O O Ba Ba O Ba Ba O O Ba O", "tags": "101110010000011110111100011001100101111000100010100000101101001000011010121221211211122112111121122211222212222121212122112212211112111222211212111111111111111111111111", "positions_angstrom": [[9.169, 7.273, 10.641], [4.267, 9.809, 9.106], [0.114, 0.87, 12.951], [1.212, 7.019, 18.213], [5.608, 2.051, 16.492], [1.011, 0.326, 7.059], [6.202, 9.382, 7.185], [9.583, 3.479, 17.485], [4.406, 6.244, 7.527], [1.91, 1.123, 5.957], [3.037, 5.492, 7.918], [6.726, 3.792, 5.498], [10.164, 8.204, 6.946], [0.959, 6.203, 10.378], [10.425, 1.196, 11.332], [1.366, 10.303, 12.982], [10.19, 3.807, 10.858], [7.624, 4.59, 7.916], [2.195, 8.939, 10.682], [9.299, 0.063, 13.493], [5.38, 4.634, 16.065], [2.988, 0.649, 10.925], [8.337, 10.475, 8.176], [10.288, 6.881, 9.487], [7.386, 8.302, 9.224], [1.972, 3.88, 9.652], [6.871, 7.373, 11.869], [5.408, 3.419, 7.779], [9.9, 5.67, 8.481], [2.611, 9.895, 12.041], [7.209, 7.299, 13.58], [10.489, 1.35, 7.764], [3.357, 1.663, 6.484], [1.14, 4.596, 10.833], [8.288, 2.269, 6.844], [1.931, 4.664, 12.179], [4.495, 3.689, 18.403], [3.123, 3.095, 16.218], [7.822, 8.207, 10.783], [9.252, 4.658, 5.994], [2.946, 2.609, 7.765], [0.332, 9.541, 6.333], [5.874, 6.712, 14.283], [2.288, 4.052, 8.093], [7.985, 3.82, 6.526], [8.599, 2.178, 9.48], [9.36, 2.352, 10.932], [4.647, 9.438, 7.565], [2.76, 10.096, 9.645], [0.233, 6.815, 6.311], [1.908, 10.267, 8.283], [6.268, 4.406, 8.769], [8.918, 1.454, 8.082], [4.84, 5.424, 6.161], [5.172, 5.178, 14.519], [10.433, 8.205, 8.56], [3.776, 9.214, 12.838], [6.297, 3.946, 10.267], [7.622, 9.087, 7.839], [7.912, 9.659, 11.488], [4.16, 0.255, 6.712], [5.475, 5.844, 8.736], [7.798, 10.154, 13.08], [4.175, 7.852, 7.318], [10.364, 5.351, 6.949], [8.543, 8.26, 6.786], [1.026, 4.237, 7.092], [4.606, 3.275, 16.797], [3.648, 5.487, 14.183], [4.233, 2.712, 5.568], [6.655, 0.693, 13.432], [5.255, 3.833, 6.183], [9.949, 9.985, 16.658], [6.757, 0.729, 26.442], [6.915, 2.213, 22.367], [6.76, 4.228, 26.452], [1.506, 0.726, 26.443], [7.235, 9.717, 17.624], [2.802, 9.469, 26.074], [2.866, 0.748, 21.849], [6.897, 6.253, 22.293], [9.527, 2.476, 24.683], [5.508, 0.772, 22.837], [1.217, 3.052, 20.676], [5.539, 9.268, 20.414], [9.199, 7.728, 26.495], [6.805, 5.975, 24.49], [0.447, 7.791, 19.844], [5.864, 4.242, 22.849], [6.802, 9.478, 24.485], [1.933, 5.724, 22.274], [5.768, 2.663, 20.761], [8.942, 4.608, 16.511], [5.542, 7.761, 22.937], [6.806, 2.485, 24.488], [3.622, 9.916, 17.451], [9.893, 4.115, 21.025], [1.554, 5.972, 24.49], [2.804, 2.472, 26.076], [6.758, 7.73, 26.444], [6.423, 9.467, 22.248], [8.37, 5.148, 21.677], [8.053, 9.475, 26.069], [4.274, 9.471, 24.683], [0.14, 0.726, 24.969], [8.054, 2.474, 26.073], [7.952, 10.479, 19.975], [8.054, 5.975, 26.075], [2.803, 5.97, 26.078], [0.139, 7.725, 24.97], [3.947, 7.722, 26.5], [1.747, 9.544, 22.163], [3.952, 4.221, 26.502], [9.631, 4.14, 19.0], [5.388, 7.723, 24.973], [7.644, 7.968, 21.443], [4.276, 5.973, 24.69], [8.915, 0.313, 18.083], [1.506, 7.722, 26.445], [0.143, 4.226, 24.973], [10.39, 0.679, 19.403], [4.646, 4.282, 21.201], [9.198, 0.723, 26.494], [9.525, 9.476, 24.677], [5.796, 5.806, 20.717], [3.946, 0.717, 26.496], [1.556, 2.482, 24.489], [7.926, 0.382, 22.534], [6.494, 7.139, 18.237], [2.112, 8.927, 20.259], [7.222, 8.561, 19.351], [5.393, 4.225, 24.977], [3.142, 5.588, 20.652], [1.865, 2.365, 22.399], [0.459, 4.22, 22.858], [4.279, 2.475, 24.689], [1.552, 9.473, 24.486], [9.202, 4.224, 26.496], [5.388, 0.723, 24.97], [8.769, 2.478, 21.425], [9.491, 0.47, 21.18], [1.509, 4.225, 26.451], [0.428, 0.837, 22.793], [9.526, 5.975, 24.686], [9.214, 8.217, 18.978], [3.709, 6.687, 11.965], [7.718, 2.692, 14.952], [0.386, 2.095, 13.901], [6.944, 4.729, 18.564], [10.38, 9.136, 21.533], [1.938, 4.503, 18.535], [2.066, 7.64, 22.668], [1.638, 0.659, 16.37], [8.229, 2.481, 12.037], [0.453, 6.027, 20.879], [5.433, 10.002, 15.819], [1.419, 4.245, 14.7], [8.501, 6.448, 13.871], [8.517, 2.217, 17.508], [4.204, 0.783, 19.534], [5.413, 2.102, 11.728], [0.518, 2.992, 16.992], [3.845, 7.674, 18.801], [9.272, 7.507, 16.511], [7.415, 8.844, 14.018], [3.168, 3.955, 22.589], [8.045, 4.955, 11.843], [5.939, 4.172, 13.49]]}, "structure_after_r2SCAN": {"cell_angstrom": [10.5, 10.5, 32.0], "elements": "O O Si O O Si O Si Si O O O Si O O O O O O O O O O Si O O O O O Si Si O Si Si O O O O Si O O O O Si Si O Si Si Si O O Si Si O Si O O O Si O O O Si O Si O O Si O O O Si O O Hf O O O Hf O Hf O O O O O O Hf O O Hf O O O O O Hf O Hf O Hf O Hf O Hf Hf O Hf Hf Hf O Hf O O Hf O O Hf O Hf O Hf O O O O O O O O Hf Hf O Hf O O O O Hf O Hf O O O O Ba Ba O Ba O Ba O Ba O O Ba Ba O O Ba Ba O Ba Ba O O Ba O", "tags": "101110010000011110111100011001100101111000100010100000101101001000011010121221211211122112111121122211222212222121212122112212211112111222211212111111111111111111111111", "positions_angstrom": [[9.186, 7.295, 10.631], [4.267, 9.809, 9.106], [0.141, 0.9, 12.917], [1.566, 6.908, 18.16], [6.026, 1.988, 16.22], [1.011, 0.326, 7.059], [6.202, 9.382, 7.185], [9.95, 3.381, 17.303], [4.406, 6.244, 7.527], [1.91, 1.123, 5.957], [3.037, 5.492, 7.918], [6.726, 3.792, 5.498], [10.164, 8.204, 6.946], [0.973, 6.212, 10.36], [10.425, 1.226, 11.3], [1.242, 10.181, 12.899], [10.227, 3.843, 10.853], [7.624, 4.59, 7.916], [2.205, 8.885, 10.638], [9.239, 0.296, 13.498], [5.648, 4.569, 15.877], [2.92, 0.619, 10.925], [8.337, 10.475, 8.176], [10.288, 6.881, 9.487], [7.386, 8.302, 9.224], [1.989, 3.877, 9.646], [6.884, 7.461, 11.847], [5.408, 3.419, 7.779], [9.9, 5.67, 8.481], [2.545, 9.844, 12.02], [7.283, 7.359, 13.552], [10.489, 1.35, 7.764], [3.357, 1.663, 6.484], [1.182, 4.616, 10.837], [8.288, 2.269, 6.844], [2.043, 4.686, 12.144], [4.63, 3.426, 18.031], [3.561, 2.838, 15.576], [7.862, 8.261, 10.775], [9.252, 4.658, 5.994], [2.946, 2.609, 7.765], [0.332, 9.541, 6.333], [5.958, 6.878, 14.343], [2.288, 4.052, 8.093], [7.985, 3.82, 6.526], [8.599, 2.178, 9.48], [9.375, 2.396, 10.923], [4.647, 9.438, 7.565], [2.755, 10.076, 9.644], [0.233, 6.815, 6.311], [1.908, 10.267, 8.283], [6.268, 4.406, 8.769], [8.918, 1.454, 8.082], [4.84, 5.424, 6.161], [5.235, 5.342, 14.489], [10.433, 8.205, 8.56], [3.716, 9.214, 12.841], [6.261, 3.898, 10.244], [7.622, 9.087, 7.839], [8.035, 9.722, 11.418], [4.16, 0.255, 6.712], [5.475, 5.844, 8.736], [7.814, 10.243, 12.989], [4.175, 7.852, 7.318], [10.364, 5.351, 6.949], [8.543, 8.26, 6.786], [1.026, 4.237, 7.092], [4.886, 3.104, 16.447], [3.694, 5.73, 14.347], [4.233, 2.712, 5.568], [6.591, 0.694, 13.282], [5.255, 3.833, 6.183], [10.414, 9.79, 16.486], [7.105, 0.499, 26.376], [7.136, 1.994, 22.281], [7.108, 3.999, 26.386], [1.853, 0.497, 26.377], [7.731, 9.392, 17.318], [3.149, 9.24, 26.008], [3.037, 0.485, 21.85], [7.232, 6.087, 22.201], [9.875, 2.247, 24.617], [5.769, 0.565, 22.771], [1.432, 2.782, 20.592], [5.887, 9.203, 20.282], [9.546, 7.499, 26.429], [7.153, 5.746, 24.424], [0.715, 7.524, 19.804], [6.195, 4.041, 22.812], [7.15, 9.249, 24.419], [2.054, 5.543, 22.277], [5.909, 2.523, 20.706], [9.413, 4.529, 16.286], [5.816, 7.524, 22.853], [7.154, 2.256, 24.422], [3.925, 9.869, 17.47], [10.136, 3.917, 20.875], [1.901, 5.743, 24.424], [3.152, 2.243, 26.01], [7.105, 7.5, 26.378], [6.654, 9.251, 22.155], [8.758, 5.067, 21.615], [8.401, 9.246, 26.003], [4.621, 9.242, 24.617], [0.487, 0.497, 24.903], [8.402, 2.245, 26.007], [8.31, 10.365, 19.59], [8.402, 5.746, 26.01], [3.15, 5.741, 26.012], [0.487, 7.496, 24.904], [4.295, 7.493, 26.435], [1.781, 9.34, 22.167], [4.3, 3.992, 26.436], [9.807, 3.946, 18.844], [5.736, 7.494, 24.907], [7.894, 7.812, 21.319], [4.624, 5.744, 24.624], [9.266, 0.21, 17.756], [1.853, 7.493, 26.38], [0.49, 3.996, 24.907], [10.688, 0.66, 19.094], [4.898, 4.151, 21.312], [9.546, 0.494, 26.428], [9.873, 9.247, 24.611], [6.119, 5.57, 20.655], [4.294, 0.488, 26.43], [1.904, 2.253, 24.423], [8.143, 0.171, 22.196], [6.636, 7.014, 18.192], [2.451, 8.519, 20.461], [7.56, 8.412, 19.195], [5.741, 3.996, 24.911], [3.443, 5.539, 20.799], [2.094, 2.14, 22.345], [0.703, 4.005, 22.751], [4.626, 2.246, 24.623], [1.9, 9.244, 24.421], [9.549, 3.994, 26.43], [5.735, 0.494, 24.905], [8.93, 2.357, 21.277], [9.74, 0.425, 20.866], [1.857, 3.996, 26.385], [0.607, 0.632, 22.695], [9.874, 5.746, 24.62], [9.454, 7.747, 18.902], [3.79, 6.719, 12.029], [7.948, 2.844, 14.762], [0.584, 2.1, 13.825], [7.106, 4.579, 18.442], [10.577, 9.127, 21.125], [2.257, 4.415, 18.61], [1.344, 7.397, 22.752], [2.015, 0.6, 16.287], [8.261, 2.577, 12.032], [0.788, 5.686, 20.644], [5.721, 9.907, 15.823], [1.594, 4.239, 14.706], [8.521, 6.417, 13.772], [8.925, 2.098, 17.109], [4.357, 0.662, 19.579], [5.169, 2.296, 11.956], [0.961, 2.967, 16.963], [4.137, 7.567, 18.795], [9.601, 7.392, 16.393], [7.58, 8.9, 13.916], [3.365, 3.737, 22.581], [8.001, 5.021, 11.702], [5.837, 4.495, 13.231]]}, "run_times": ["melt and quench of 2 cells with the learned potential PET-MAD, 64 runs (168 atoms): 2,013 to 5,289 s each on 4 vCPUs (AMD EPYC, Intel Xeon).", "r²SCAN relaxation, 127 runs (168 atoms): 137 to 1,746 s each on 16 vCPUs (AMD EPYC, Intel Xeon).", "HSE06 single point, 4 runs (168 atoms): 495 to 1,125 s each on 16 vCPUs (AMD EPYC, Intel Xeon).", "r²SCAN relaxation (168 atoms): 643 s on 16 vCPUs (AMD EPYC)."]}